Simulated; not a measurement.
{"formula": "Ba2ZrS4", "space_group": "I4/mmm", "property": "point defect", "of": {"defect": "interstitial S"}, "method": {"name": "r²SCAN+rVV10 supercell at one k-point, searched from several starting structures in PBEsol, corrected for its size, and set against HSE06's band edges", "program": "VASP 6.6.1, with our DFT code for the band edges and the permittivity, and pydefect 0.10.1 for the correction", "known_error": "This sort of defect wasn't checked systematically, but donors' levels deeper than 0.1 eV were 0.4 eV from measured ones on average, and anion vacancies' 0.6 eV; formation energies were 0.5 eV off for Schottky and Frenkel pairs, nearly all in halides, and a like calculation of neutral oxygen vacancies was 0.8 eV off."}, "notes": ["Charges from +4 to −2 were calculated, in a supercell of 56 atoms whose images lie 9.9 Å apart. There, at one mean-value k-point, away from Γ, VASP relaxed 23 defect structures with PBEsol, and then, with r²SCAN+rVV10, the best at each charge that the defect held. A relaxation stops, often at its first step in the second functional, once it is predicted to gain under 4 meV more in the first or 8 meV in the second, and that gain is counted. One that runs out of steps may have up to 50 meV left. The size correction (after Kumagai and Oba) uses a static permittivity of 17 to 47 by axis.", "Each charge's spin was chosen at a k-point that splits degenerate levels, and in PBEsol unless another came close there, so a higher one may be the true one. Only its likeliest places were calculated, so a lower one may have been missed. Only the nearest neighbours are listed, so longer bonds may be left out."], "caution": "Some of these results are doubtful; see the notes after them.", "structure": {"cell": {"a": 4.959, "c": 15.761}, "sites": [["Ba", "4e", 0, 0, 0.3582], ["Zr", "2a", 0, 0, 0], ["S", "4c", 0, 0.5, 0], ["S", "4e", 0, 0, 0.1636]], "relaxed_in": "r²SCAN+rVV10", "starting_structure": "a calculated one from the Materials Project"}, "values": {"stable_charges": null, "transition_levels": null, "formation_energy_with_fermi_level_at_valence_band_top_eV": null, "formation_energy_with_fermi_level_in_mid_gap_eV": null}, "ground_state": {"method": "r²SCAN+rVV10", "program": "our DFT code", "energy_above_hull_meV_per_atom": 0, "magnetic_order": "none"}, "notes_on_the_results": {"notes": ["The band edges are HSE06's, by our DFT code, 1.4 eV apart. Aligned by the mean electrostatic potential, HSE06's valence-band top lies 0.35 eV below r²SCAN+rVV10's, and its conduction-band bottom 0.12 eV above r²SCAN+rVV10's, whose gap is 0.89 eV with the supercell's settings. Unless it is said below, a deep level stays put while those edges move, so its depth changes by that edge's shift.", "The defect's levels aren't settled, since the perfect crystal itself gains by the distortion that the defect sets off.", "What follows is what came out all the same, and none of it is settled. Started from the distortion around one of the defect's states, the perfect supercell falls by 0.10 eV in PBEsol, and each state's energy may hold a gain of that kind. As the Fermi level rises through the gap, the defect's charge goes from +4 to +2, then 0. (+4/+2) lies 0.46 eV above the valence-band top and 0.90 eV below the conduction-band bottom. It takes more than one electron at once (negative U), and there the charge +3 lies 0.16 eV higher. (+2/0) lies 0.88 eV above the valence-band top and 0.47 eV below the conduction-band bottom. It takes more than one electron at once (negative U), and there the charge +1 lies 0.27 eV higher.", "At a charge of 0, it has 1 S at 2.08 Å. At a charge of +2, it has 2 S at 2.10 Å. At a charge of +4, it has 3 S at 2.08 Å, and 2 S atoms have moved 0.9 to 1.0 Å towards it.", "Formation energy, not settled: 0.04 eV with the Fermi level in mid-gap (−2.23 eV at the valence-band top and 0.45 eV at the conduction-band bottom), under the conditions of growth that favour the defect most, with a chemical potential, counted from the element at 0 K, of −0.18 eV for S, in equilibrium with solid Ba₃Zr₂S₇ from the Materials Project and solid BaS₃ from the Materials Project. Under the conditions that favour it least, it costs 1.88 eV more. Where the energy is below zero, the defect would form until it had moved the Fermi level.", "At a charge of +1 the defect can capture an electron from the conduction-band bottom, which frees 0.74 eV. Its luminescence isn't settled, since its levels aren't, so these numbers are only for information. The atoms then move, by 4.3 amu^½ Å in mass-weighted distance, and give 0.56 eV to phonons, so the emission peaks at 0.18 eV. Of that relaxation, 0.19 eV is the correction for the cell's size, mostly for the ions' polarisation beyond it. The motion and its forces are only those within the cell. By the forces that set off that motion, the phonons' mean energy is 29 meV, and so the Huang–Rhys factor is 19. That makes the band 0.30 eV wide at half its height in the cold, and 0.42 eV at 300 K. The two states' parabolas cross 0.01 eV up, which is the classical barrier to capture without light. Any error in HSE06's gap passes into these energies. This capture is at the level (+1/0), 0.62 eV above the valence-band top and 0.74 eV below the conduction-band bottom. That isn't among the levels above, since the state at a charge of +1 misses being stable by 0.27 eV where it comes nearest. In that state, with one unpaired electron and 76% of the atoms' spin on three S, it has 1 S at 2.03 Å.", "The search stops at a charge of +4, though the defect has more electrons to lose. So a level may be missing, and the formation energy too high where the Fermi level is low.", "The remaining notes are on the crystal's structure and ground state.", "At its size, the gap in r²SCAN+rVV10 is typically 20 to 40% too narrow, by our tests, and can be under half the real one."]}, "run_times": {"this_property": ["Our DFT code, r²SCAN single point, 2 runs (7 atoms): 6 s (75 k-points) and 11 s (243 k-points) on 4 vCPUs (AMD EPYC).", "Our DFT code, r²SCAN single point with band energies, 3 runs (7 atoms, 147 k-points): from 7 s (bands at 4 k-points) to 12 s (bands at 66 k-points) on 4 vCPUs (AMD EPYC), summing to 28 s.", "Our DFT code, HSE06 single point with band energies (7 atoms, 72 k-points, bands at 1 k-point): 32 s on 16 vCPUs (AMD EPYC).", "Our DFT code, r²SCAN DFPT Γ-point phonons, permittivity and Born charges with their ground state (7 atoms, 147 k-points, 1,176-point k-mesh for the density and further k-points of its own for the field's response): 52 s on 16 vCPUs (AMD EPYC).", "Our DFT code, r²SCAN DFPT Γ-point phonons with their ground state (7 atoms, 512 k-points): 44 s on 16 vCPUs (AMD EPYC).", "pydefect, finite-size charge corrections, 29 runs: 2 to 4 s each on 4 vCPUs (AMD EPYC), summing to 81 s.", "Its runs, timed or not, include those on the perfect crystal, and any on an element, but not those behind its hull of competing phases."]}}